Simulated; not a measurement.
{"material": "amorphous Sc₀.₈Y₀.₂O₁.₅ on GaN", "family": "amorphous insulators on GaN and silicon carbide", "design": {"channel": "GaN", "host": "Sc", "guest": "Y", "share": 0.2, "nitrogen": 0}, "what": "one cell of amorphous Sc₀.₈Y₀.₂O₁.₅", "formula": "Sc32Y8O60", "method": "Quenched from the melt with the learned potential PET-MAD, which also gave the vibrations, and relaxed with its cell in r²SCAN (our DFT code). The gap with vibrations is from one snapshot, so its difference from the gap at rest is noisy. A gap is at Γ. It passes over one filled level for every 20 anions, and up to as many empty ones that are spread over fewer than ten atoms. The optical permittivity is from r²SCAN in VASP.", "check_against_measurements": {"summary": "Barriers for holes were compared with 18 photoemission values from three groups, mostly of simple oxides on GaN. A change of insulator within one group's values was 0.63 eV off, against 1.03 eV for predicting no change, but among the metal oxides alone it was hardly better than predicting no change. Barriers for electrons failed the same check (1.6 eV off, no better than no change), and oxynitrides, the interface's own dipole and the other properties are unchecked.", "properties": {"barrier for holes": {"bar": "missed, with an error in a change of 0.63 eV, where 0.5 was allowed and predicting no change gives 1.03", "least_change_taken_as_resolved": "0.65 eV"}}, "failed": {"barrier for electrons": "an error in a change of 1.63 eV, against a bar of 0.50 and 1.60 for predicting no change"}}, "known_limit": "Against 12 measured cases on GaN and SiC, ten of this method's conduction edges were within about 0.8 eV, as often high as low. MgO's was about 3 eV too low, and that of an oxide of Al and Ti 1.5 eV too high. So a change in the barrier for electrons between insulators was no better than predicting none.", "caveats": ["By our own rule, a cell is partly crystallised if its cations' strongest Bragg peak is over half a perfect crystal's. Glassy ones have 0.15 to 0.4 of it, and some lie between.", "The hybrid's gaps of these glasses can miss those of real films by about 2 eV either way. Silica's is 9.9 eV against a measured 8.9 (Afanas'ev and Stesmans, 2000), and MgO's barriers on GaN are 2.3 eV for holes and 0.1 for electrons, against a measured 1.2 and 2.8 (Supardan and colleagues, 2019)."], "quench_ps": 14.1, "partly_crystallised": false, "gap_ev": {"r2scan": 4.398, "hse06": 5.515, "dielectric_dependent_pbe0": 6.259, "dielectric_dependent_pbe0_with_vibrations": 6.122}, "cations": {"Sc": {"anions_around": 5.781, "median_bond_angstrom": 2.097}, "Y": {"anions_around": 6.375, "median_bond_angstrom": 2.288}}, "largest_force_left_ev_angstrom": 0.039, "structure_from_learned_potential": {"lattice_angstrom": [[10.961, 0.0, 0.0], [0.0, 10.961, 0.0], [0.0, 0.0, 10.961]], "sites_fractional": [["O", 0.2567, 0.5154, 0.4394], ["Sc", 0.3502, 0.9001, 0.7552], ["O", 0.0593, 0.5428, 0.6077], ["O", 0.2659, 0.4744, 0.1526], ["Sc", 0.6149, 0.5717, 0.0953], ["Sc", 0.3878, 0.5643, 0.2781], ["O", 0.2748, 0.1816, 0.8316], ["Sc", 0.0938, 0.4338, 0.4571], ["O", 0.5125, 0.4357, 0.1838], ["O", 0.5564, 0.3782, 0.6716], ["Sc", 0.8617, 0.214, 0.7855], ["O", 0.9581, 0.4232, 0.1389], ["Y", 0.8346, 0.4632, 0.3191], ["O", 0.8277, 0.2457, 0.6043], ["O", 0.7014, 0.4273, 0.9975], ["Sc", 0.6735, 0.2332, 0.0182], ["Sc", 0.8771, 0.0129, 0.9981], ["Sc", 0.3467, 0.6212, 0.8356], ["O", 0.2718, 0.9333, 0.1047], ["Sc", 0.6438, 0.0235, 0.805], ["O", 0.6791, 0.3424, 0.4346], ["O", 0.7416, 0.2343, 0.2024], ["Y", 0.9406, 0.2294, 0.1872], ["Sc", 0.3815, 0.3385, 0.0851], ["O", 0.5681, 0.8684, 0.3321], ["O", 0.461, 0.0394, 0.8557], ["O", 0.2634, 0.1874, 0.0924], ["O", 0.3429, 0.7324, 0.6804], ["O", 0.8699, 0.2278, 0.9809], ["Y", 0.6574, 0.7014, 0.3813], ["Y", 0.7807, 0.708, 0.8228], ["O", 0.066, 0.0298, 0.5637], ["Sc", 0.4591, 0.2175, 0.7643], ["O", 0.0636, 0.6941, 0.1349], ["O", 0.9081, 0.6047, 0.96], ["O", 0.7494, 0.6145, 0.2219], ["O", 0.7049, 0.7284, 0.0169], ["O", 0.4872, 0.6863, 0.168], ["O", 0.0436, 0.1148, 0.3226], ["Sc", 0.4173, 0.115, 0.4727], ["Sc", 0.2276, 0.635, 0.5827], ["Sc", 0.118, 0.7089, 0.3098], ["Sc", 0.9717, 0.1786, 0.4891], ["O", 0.5714, 0.0953, 0.6327], ["O", 0.5131, 0.5951, 0.9214], ["O", 0.3554, 0.232, 0.6104], ["Sc", 0.692, 0.1588, 0.5091], ["O", 0.9504, 0.8523, 0.9464], ["Sc", 0.9214, 0.9411, 0.338], ["Sc", 0.1971, 0.1449, 0.671], ["O", 0.7866, 0.5616, 0.4944], ["O", 0.4526, 0.3377, 0.9171], ["O", 0.2963, 0.7266, 0.314], ["O", 0.4096, 0.2865, 0.3832], ["O", 0.1768, 0.9182, 0.8077], ["O", 0.0959, 0.8906, 0.3016], ["O", 0.1901, 0.6216, 0.9247], ["Sc", 0.5688, 0.2875, 0.2922], ["Sc", 0.1772, 0.05, 0.2104], ["O", 0.7137, 0.543, 0.7465], ["O", 0.5754, 0.1171, 0.3717], ["O", 0.6962, 0.0471, 0.0057], ["Sc", 0.096, 0.4195, 0.7417], ["O", 0.8274, 0.0691, 0.4281], ["O", 0.3134, 0.0112, 0.3466], ["Y", 0.6527, 0.0141, 0.2126], ["O", 0.9019, 0.7689, 0.6801], ["Sc", 0.5922, 0.4441, 0.8442], ["Y", 0.4154, 0.4163, 0.5349], ["O", 0.5069, 0.9307, 0.1003], ["Y", 0.1616, 0.8131, 0.9826], ["O", 0.0043, 0.5725, 0.3698], ["O", 0.3634, 0.7966, 0.9116], ["O", 0.8408, 0.9282, 0.1734], ["Sc", 0.8756, 0.7278, 0.0918], ["O", 0.0396, 0.1462, 0.7893], ["O", 0.8299, 0.0258, 0.8001], ["Sc", 0.8867, 0.4259, 0.9605], ["O", 0.8507, 0.7911, 0.4082], ["Sc", 0.4092, 0.8508, 0.2407], ["O", 0.1012, 0.379, 0.9335], ["O", 0.6201, 0.8422, 0.814], ["O", 0.3094, 0.9991, 0.5953], ["O", 0.1168, 0.7642, 0.5069], ["O", 0.1044, 0.2948, 0.5905], ["Sc", 0.537, 0.7957, 0.9723], ["Sc", 0.1166, 0.5214, 0.0612], ["Sc", 0.9343, 0.6769, 0.5274], ["Sc", 0.3986, 0.0617, 0.0286], ["O", 0.5109, 0.1887, 0.1201], ["Sc", 0.7355, 0.4242, 0.6073], ["O", 0.9138, 0.3932, 0.7782], ["O", 0.2818, 0.4954, 0.7032], ["O", 0.6631, 0.2263, 0.8307], ["O", 0.9644, 0.3269, 0.3791], ["Y", 0.994, 0.9338, 0.7336], ["Sc", 0.1336, 0.1971, 0.9437], ["O", 0.0413, 0.0842, 0.0722], ["Sc", 0.1908, 0.9304, 0.468], ["O", 0.5069, 0.5689, 0.4204]]}, "structure_after_r2scan": {"lattice_angstrom": [[10.927, -0.159, 0.101], [-0.159, 11.082, 0.028], [0.101, 0.028, 10.872]], "sites_fractional": [["O", 0.2636, 0.5046, 0.4345], ["Sc", 0.3526, 0.9035, 0.7524], ["O", 0.0675, 0.5437, 0.6052], ["O", 0.2659, 0.471, 0.1504], ["Sc", 0.6134, 0.5722, 0.0982], ["Sc", 0.3841, 0.5625, 0.2786], ["O", 0.277, 0.1808, 0.8297], ["Sc", 0.0958, 0.4332, 0.4543], ["O", 0.5116, 0.4369, 0.1892], ["O", 0.5587, 0.3754, 0.6752], ["Sc", 0.8638, 0.2139, 0.7871], ["O", 0.9565, 0.4278, 0.136], ["Y", 0.8365, 0.4657, 0.3202], ["O", 0.8298, 0.2455, 0.6041], ["O", 0.6974, 0.4284, 0.9988], ["Sc", 0.6724, 0.2335, 0.0172], ["Sc", 0.8758, 0.0119, 0.9995], ["Sc", 0.3463, 0.6266, 0.8284], ["O", 0.265, 0.9327, 0.1019], ["Sc", 0.6441, 0.0225, 0.8084], ["O", 0.678, 0.343, 0.4378], ["O", 0.7417, 0.2332, 0.2031], ["Y", 0.9399, 0.234, 0.1845], ["Sc", 0.3823, 0.3352, 0.0907], ["O", 0.5686, 0.8623, 0.3327], ["O", 0.4598, 0.0393, 0.8578], ["O", 0.2633, 0.1854, 0.0931], ["O", 0.3455, 0.7388, 0.6732], ["O", 0.8683, 0.2339, 0.9804], ["Y", 0.6615, 0.7019, 0.3895], ["Y", 0.775, 0.7103, 0.825], ["O", 0.0664, 0.0317, 0.5619], ["Sc", 0.4637, 0.214, 0.7632], ["O", 0.0621, 0.6938, 0.1315], ["O", 0.8998, 0.6086, 0.9591], ["O", 0.7477, 0.6146, 0.2247], ["O", 0.7011, 0.731, 0.0214], ["O", 0.479, 0.6865, 0.1612], ["O", 0.0395, 0.1172, 0.3196], ["Sc", 0.4147, 0.1152, 0.4677], ["Sc", 0.2392, 0.6363, 0.5687], ["Sc", 0.1108, 0.7156, 0.3072], ["Sc", 0.9725, 0.179, 0.488], ["O", 0.5719, 0.0927, 0.6374], ["O", 0.5094, 0.5956, 0.9195], ["O", 0.3598, 0.2311, 0.6093], ["Sc", 0.6918, 0.1595, 0.5114], ["O", 0.948, 0.8537, 0.9461], ["Sc", 0.9185, 0.9435, 0.3397], ["Sc", 0.1985, 0.1459, 0.6698], ["O", 0.7902, 0.5593, 0.4982], ["O", 0.4577, 0.3284, 0.9225], ["O", 0.291, 0.7221, 0.3215], ["O", 0.4095, 0.2823, 0.3796], ["O", 0.1773, 0.9198, 0.8047], ["O", 0.0932, 0.895, 0.3042], ["O", 0.1864, 0.6205, 0.917], ["Sc", 0.5719, 0.2865, 0.2919], ["Sc", 0.1733, 0.0498, 0.2086], ["O", 0.7176, 0.5413, 0.7505], ["O", 0.5757, 0.1164, 0.3735], ["O", 0.6949, 0.0485, 0.0075], ["Sc", 0.1014, 0.4216, 0.7389], ["O", 0.825, 0.0663, 0.4337], ["O", 0.3135, 0.0084, 0.3436], ["Y", 0.6505, 0.0141, 0.2137], ["O", 0.9001, 0.7702, 0.6804], ["Sc", 0.5872, 0.4474, 0.847], ["Y", 0.4201, 0.4127, 0.5342], ["O", 0.5021, 0.9309, 0.1031], ["Y", 0.1601, 0.8109, 0.9774], ["O", 0.0085, 0.5713, 0.3694], ["O", 0.361, 0.7965, 0.9088], ["O", 0.8371, 0.9305, 0.1755], ["Sc", 0.8728, 0.7282, 0.0924], ["O", 0.0408, 0.1474, 0.7902], ["O", 0.8306, 0.0257, 0.8022], ["Sc", 0.8829, 0.4309, 0.957], ["O", 0.8607, 0.7854, 0.4069], ["Sc", 0.4078, 0.8478, 0.2453], ["O", 0.1039, 0.3796, 0.9309], ["O", 0.6176, 0.8424, 0.8175], ["O", 0.3088, 0.0011, 0.5943], ["O", 0.1193, 0.7626, 0.5084], ["O", 0.1076, 0.2965, 0.5892], ["Sc", 0.531, 0.7927, 0.979], ["Sc", 0.1187, 0.5197, 0.0599], ["Sc", 0.9402, 0.674, 0.5327], ["Sc", 0.3972, 0.0611, 0.0314], ["O", 0.5108, 0.188, 0.1246], ["Sc", 0.7414, 0.4209, 0.6138], ["O", 0.916, 0.3943, 0.7745], ["O", 0.2904, 0.4998, 0.6956], ["O", 0.6677, 0.2218, 0.83], ["O", 0.9635, 0.3274, 0.3769], ["Y", 0.9931, 0.9344, 0.7354], ["Sc", 0.1352, 0.1995, 0.9423], ["O", 0.0375, 0.0878, 0.0703], ["Sc", 0.1896, 0.9294, 0.4704], ["O", 0.5068, 0.5717, 0.4205]]}, "run_times": ["r²SCAN and HSE06 on the channel's crystal in our DFT code (4 atoms): 11 s on 16 vCPUs (Intel Xeon).", "melt, quench and vibrations of the glass with PET-MAD, 6 runs (100 atoms): 1,062 to 2,041 s each on 4 vCPUs (AMD EPYC, Intel Xeon).", "r²SCAN relaxation of the glass in our DFT code, 6 runs (100 atoms): 71 to 405 s each on 16 vCPUs (AMD EPYC, Intel Xeon).", "levels of the glass in our DFT code, once with HSE06 and twice with dielectric-dependent PBE0, 6 runs (100 atoms): 217 to 459 s each on 16 vCPUs (AMD EPYC, Intel Xeon).", "melt and quench of the insulator on the channel with PET-MAD, 10 runs (287 atoms): 608 to 1,584 s each on 16 vCPUs (AMD EPYC, Intel Xeon).", "r²SCAN relaxation of the stack in our DFT code, 10 runs (377 atoms): 322 to 886 s each on 16 vCPUs (AMD EPYC, Intel Xeon)."]}